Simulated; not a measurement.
{"formula": "V2MoO8", "space_group": "C2/m", "property": "infrared spectrum", "method": {"name": "r²SCAN, from the harmonic vibrations at Γ and the Born charges", "program": "dft", "known_error": "In our tests of r²SCAN on 200 measured infrared and Raman lines of 41 crystals, half of the frequencies were within 1.6% and nine in ten within 7%, soft ones worst, but no intensity was compared with a measurement."}, "notes": ["By symmetry, the optical modes are 8Ag + 4Bg, seen in Raman spectra alone; and 6Au + 12Bu, seen in infrared spectra alone.", "The lines are at their harmonic, transverse frequencies, and a negative one is imaginary. Stability away from Γ wasn't calculated. Only some are described one by one, mostly the strongest. Intensities are areas, averaged over directions and for a mole of the formula as it's written. A relative one has the largest as 100, and is null where symmetry forbids the line. Brackets give the direction of the field that is absorbed. Only the main shares of the kinetic energy are given. A line with no motion named may still stretch bonds.", "The remaining notes are on the crystal's structure and ground state.", "A real form can lie above another if it is made at high pressure or temperature. DFT can also misrank two forms, as r²SCAN puts rutile above anatase, and hcp Co above bcc."], "caution": "Some of these results are doubtful; see the notes after them.", "structure": {"cell": {"a": 19.188, "b": 3.71, "c": 3.857, "beta": 90.21}, "sites": [["V", "4i", 0.1896, 0, 0.091], ["Mo", "2a", 0, 0, 0], ["O", "2b", 0, 0.5, 0], ["O", "2c", 0, 0, 0.5], ["O", "4i", 0.0987, 0, 0.0045], ["O", "4i", 0.189, 0, 0.5026], ["O", "4i", 0.2913, 0, 0.9935]], "relaxed_in": "r²SCAN", "starting_structure": "a calculated one from the Materials Project"}, "values": {"infrared_active_lines": 18, "strongest_line_cm-1": null}, "ground_state": {"method": "r²SCAN", "program": "dft", "energy_above_hull_meV_per_atom": 72, "magnetic_order": "none"}, "notes_on_the_results": {"notes": ["In r²SCAN the gap is only 0.11 eV, under the 0.3 eV that we ask of an infrared spectrum. So the spectrum's numbers are only as calculated, and the instability is unsure too. None but the number of lines counts as a value.", "The mode at 492i cm⁻¹ would give the strongest line if its frequency were real. The second strongest line, at 96i cm⁻¹, is 99% as strong as the strongest, so a small error could make them change places.", "The Born charges, as means over directions and each element's atoms, are 6.59 for V, 13.75 for Mo and −3.37 for O.", "An imaginary frequency means that in r²SCAN the crystal would distort along that vibration. Moving the atoms along the vibration at 492i cm⁻¹ would lower the space group to Cm.", "The remaining notes are on the crystal's structure and ground state.", "Another structure of this formula, one from the Materials Project in space group Cm, lies 48 meV per atom below the crystal.", "In r²SCAN, a gap as narrow as this crystal's is often half the real one, or less."]}, "run_times": {"this_property": ["r²SCAN DFPT Γ-point phonons, permittivity and Born charges with their ground state (11 atoms, 160 k-points, 3,072-point k-mesh for the field's response in a reduced basis): 21 min on 16 vCPUs (AMD EPYC)."]}}